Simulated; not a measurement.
{"fragment": "Ir(cyclo[C(CH2)CHCHCHCH])(chd)", "formula": "IrC12H14", "abbreviations": {"chd": "1,3-cyclohexadiene, C6H8"}, "face": "Ir(211)", "about": "Part of a network of reactions for the thermal atomic layer deposition of Ir on itself. The slab was cut from the crystal at rev-vdW-DF2's lattice (a = 3.859 Å), and is 8.5 Å thick, with its lowest 50% of atoms held. It has (111) terraces three atoms wide, between (100) steps. In rev-vdW-DF2's tests of this slab with Cl, CO and an adatom, a finer k-mesh than the energies' moved an energy of adsorption by up to 0.008 eV (0.4%), a wider cell (where the site was the same) by 0.009 eV (0.5%), and more held layers by 0.02 eV (1.2%), where the percentages are of those energies' mean size.", "method": "Plane-wave PAW DFT. rev-vdW-DF2 made the structures and vibrations, from starts that learned potentials proposed, and r²SCAN+rVV10, optB88-vdW and RPBE are single points on those structures. optB88-vdW is close kin to rev-vdW-DF2, so their agreement shows little, and RPBE has no dispersion, so it binds large fragments too weakly. A star marks what is adsorbed. Each fragment is alone in its cell on a clean face, where a film that grows is crowded and rough. Energies are electronic, with no zero-point energy unless they say so. The slab is Ir120, with its lowest 60 atoms held, in a cell of 1.82 nm² by 25 Å, with a dipole correction. Its k-mesh is 2×2 shifted for structures and 2×2 shifted for energies, which are extrapolated from a Gaussian smearing of 0.2 eV. Each energy had a search for lower electronic states. rev-vdW-DF2's also tested for a magnet, and the other methods have spin only where it found one. Free molecules and solids were relaxed in rev-vdW-DF2 too, in cells and meshes of their own, and each method has one cutoff for them and the slab. Atoms count as bonded within 1.22 times the sum of their covalent radii plus 0.1 Å, and hollows of different stacking aren't told apart. Wavenumbers are with the slab held still, so by the reduced mass the stretch of a bond to one of its atoms is too low, by up to about half where that atom is much the lighter.", "search": "The learned potential PET-MAD relaxed 112 starts, which were made by docking it at random sites. It then tried 96 changes to the lowest. Another learned potential relaxed 144 more starts. DFT relaxed 6 of the proposed structures. Its state came from none of those searches' starts, but from a second search or a saddle's descent.", "known_errors": ["Against 9 binding energies of H, O and small molecules on Ru, Rh and Ir, derived from measurements, the mean absolute error was 0.33 eV (29% of the mean size) in rev-vdW-DF2, 0.49 (43%) in r²SCAN+rVV10, 0.33 (29%) in optB88-vdW and 0.29 (25%) in RPBE. In rev-vdW-DF2, all of them were too strong. RPBE's error is mostly that of NH₃ and two alkanes, which it binds too weakly or not at all. In rev-vdW-DF2, 7 differences between them of over 0.2 eV (0.61 on average) were 25% off, and 100% had the right sign. So rev-vdW-DF2 missed our pass mark (0.2 eV and 25%, with differences under 50% off and 85% right in sign). Trends between faces are barely tested. No measured case had a halogen, a precursor or a large ligand, or was on Mo or a compound.", "In all 26 whole reactions that were checked against tabulated enthalpies (of metal halides, carbonyls and RuO₄), all four methods put the way from the gaseous precursor to the film too far uphill, by a mean 1.6 to 1.9 eV a molecule (47% to 57% of the mean size). Their spread doesn't show this error, and how it's shared among the steps is unknown.", "A random 75 early fragments were searched again, about three times as hard and from another seed. In rev-vdW-DF2 that found a state over 0.1 eV lower (3% of a mean formation energy) in 6 of them, by at most 0.8 eV. The larger ones among them had had about 50 to 65 starts on PET-MAD, where later ones have 112."], "first_starts_that_became_something_else_on_PET-MAD": {"Ir(cyclo[C(CH2)CHCHCHCH])(cyclo[CCHCH2CH2CHCH])* + H*": 3, "Ir(cyclo[C(CH2)CCHCHCH])(chd)* + H*": 3, "Ir(cyclo[C(CH2)CHCCHCH])(chd)* + H*": 2, "IrH(cyclo[C(CH2)CHCHCHCH])(cyclo[CCHCH2CH2CHCH])*": 1, "others": 5}, "formation_energy_eV": {"reaction": "Ir(solid) + 12 CH4(g) → Ir(cyclo[C(CH2)CHCHCHCH])(chd)* + 17 H2(g)", "rev-vdW-DF2": 8.3, "r²SCAN+rVV10": 9.16, "optB88-vdW": 8.53, "RPBE": 12.79, "range": "4.49 eV, 46% of their mean size (0.86 eV without RPBE)", "signs": "agree"}, "in_rev-vdW-DF2": {"bonded": "Ir to 5 Ir; C to 1 Ir (×7); C to 2 Ir", "bonds_to_the_slab_Å": {"Ir1–Ir(s)": [2.6, 2.62, 2.66, 2.67, 2.73], "C5–Ir(s)": [2.2], "C6–Ir(s)": [2.15], "C8–Ir(s)": [2.21], "C10–Ir(s)": [2.14], "C12–Ir(s)": [2.22], "C14–Ir(s)": [2.23], "C16–Ir(s)": [2.21, 2.46], "C18–Ir(s)": [2.13]}, "own_bonds_Å": {"Ir1–C2": 2.17, "C2–C5": 1.48, "C5–C6": 1.45, "C6–C8": 1.5, "C8–C10": 1.5, "C5–C12": 1.48, "C10–C12": 1.44, "C14–C16": 1.49, "C16–C18": 1.45, "C18–C20": 1.52, "C20–C23": 1.54, "Ir1–C26": 2.14, "C14–C26": 1.49, "C23–C26": 1.52}, "bader_charge_e": -0.28, "bader_charges_e": {"Ir1": 0.22, "C2": -0.1, "C5": -0.07, "C6": -0.1, "C8": -0.08, "C10": -0.09, "C12": -0.1, "C14": -0.09, "C16": -0.17, "C18": -0.08, "C20": 0.05, "C23": 0.04, "C26": -0.1}, "work_function_eV": {"clean": 5.53, "with_it": 4.5}, "d_band_centre_of_the_bonded_atoms_when_clean_eV": -2.07, "largest_move_of_a_slab_atom_Å": 0.22, "wavenumbers_cm-1": "76 96 116 120 137 163 172 186 190 217 267 326 340 353 393 408 419 422 492 495 532 571 604 612 631 642 675 742 783 789 811 819 835 848 872 884 890 903 909 915 945 947 977 1009 1017 1024 1038 1042 1074 1095 1139 1150 1171 1204 1232 1233 1266 1280 1287 1301 1310 1318 1352 1370 1374 1394 1403 2618 2654 2882 2922 2929 2934 2975 2987 2996 3007 3017 3076 3083 3095", "poses_and_their_eV_above_it_on_the_structures_mesh": [["Ir to 5 Ir; C to 1 Ir (×7); C to 2 Ir", 0.0], ["Ir to 5 Ir; C to 1 Ir (×7)", 0.09], ["Ir to 5 Ir; C to 1 Ir (×6)", 0.59], ["Ir to 5 Ir; C to 1 Ir (×7)", 0.64]], "structure_Å": "Ir1 0.00 0.00 0.86; C2 -1.01 0.84 2.59; H3 -1.20 0.00 3.27; H4 -0.29 1.54 3.04; C5 -2.25 1.52 2.16; C6 -3.52 0.87 1.88; H7 -3.76 -0.14 2.21; C8 -4.58 1.89 1.61; H9 -5.58 1.73 2.01; C10 -3.90 3.20 1.90; H11 -4.46 4.05 2.30; C12 -2.50 2.98 2.14; H13 -1.83 3.69 2.63; C14 2.43 0.75 1.70; H15 2.07 1.76 1.95; C16 3.91 0.68 1.82; H17 4.43 1.64 2.08; C18 4.55 -0.56 2.23; H19 5.54 -0.47 2.69; C20 3.67 -1.63 2.87; H21 4.15 -2.62 2.74; H22 3.65 -1.43 3.96; C23 2.23 -1.69 2.34; H24 1.63 -2.38 2.95; H25 2.24 -2.16 1.32; C26 1.58 -0.32 2.28; H27 1.19 -0.03 3.28; Ir(s) -0.08 1.40 -1.35; Ir(s) 0.49 -1.33 -1.39; Ir(s) 2.30 0.52 -0.51; Ir(s) -2.38 0.90 0.06; Ir(s) -1.73 -1.76 0.03; Ir(s) -4.81 1.85 -0.59; Ir(s) -2.91 3.65 0.06; Ir(s) 4.24 2.33 0.02; Ir(s) 4.75 -0.46 0.11"}, "doubts": ["Some of these results are doubtful; see the notes after them."], "notes_on_the_results": {"doubts": ["It has a ring that lies on the slab, and holds its Ir by only one carbon, so it's well on the way to splitting.", "It has a pose 0.12 eV lower in rev-vdW-DF2 that counts as broken, though its Ir–C distance is only 2.75 Å, so its energy depends on where a bond is taken to end.", "In DFT 2 of its 6 starts didn't stay whole, and the lowest of those became Ir(chd)* + cyclo[C(CH2)CHCHCHCH]*, so this minimum may be a high and short-lived one, whose energy is no guide to how strongly the face binds it."]}, "run_times": ["a search for a fragment's poses with the learned potential PET-MAD (147 atoms): 2,640 s on 16 vCPUs (Intel Xeon).", "relaxations with a learned potential, and not DFT (147 atoms): 50 s on one shared H100.", "rev-vdW-DF2 relaxation of a slab, 7 runs (120 to 147 atoms): 117 to 1,007 s each on 16 vCPUs (AMD EPYC, Intel Xeon).", "rev-vdW-DF2 single point on a slab, with a search for lower electronic states, 4 runs (120 to 147 atoms): 74 to 779 s each on 16 vCPUs (AMD EPYC, Intel Xeon).", "r²SCAN+rVV10 single point on a slab, with a search for lower electronic states, 2 runs (120 to 147 atoms): 294 to 532 s each on 16 vCPUs (AMD EPYC, Intel Xeon).", "optB88-vdW single point on a slab, with a search for lower electronic states, 2 runs (120 to 147 atoms): 106 to 121 s each on 16 vCPUs (AMD EPYC, Intel Xeon).", "RPBE single point on a slab, with a search for lower electronic states, 2 runs (120 to 147 atoms): 72 to 81 s each on 16 vCPUs (AMD EPYC).", "rev-vdW-DF2 force constants of an adsorbate by finite differences in the DFT code, 5 runs (147 atoms): 1,390 to 3,420 s each on 16 vCPUs (AMD EPYC, Intel Xeon)."]}